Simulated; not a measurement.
{"formula": "Mg2Ge3O8", "space_group": "C2/m", "property": "point defect", "of": {"defect": "Ge vacancy", "site": ["Ge", "2a", 0, 0, 0]}, "method": {"name": "HSE06 supercell at one k-point, with the atoms held where r²SCAN left them after a search in PBEsol, and corrected for its size", "program": "VASP 6.6.1, with our DFT code for the band gap and the permittivities, and pydefect 0.10.1 for the correction", "known_error": "This sort of defect wasn't checked systematically, but donors' levels deeper than 0.1 eV were 0.3 eV from measured ones on average, and anion vacancies' 0.5 eV; it binds localised holes less deeply than our study in r²SCAN, by up to 2 eV in the widest gaps."}, "notes": ["At a charge of −2 or above, the vacancy's holes can bond the anions around it in many ways. So further starting structures brought those anions together, or moved one towards the empty site. The most promising new structures, if any, were also relaxed in r²SCAN, and count where it finds them clearly lower. A still lower one isn't ruled out.", "Only the nearest neighbours are listed, so longer bonds may be left out.", "The remaining notes are on the crystal's structure and ground state.", "The gap in r²SCAN is typically 20 to 30% too narrow, by our tests."], "caution": "Some of these results are doubtful; see the notes after them.", "structure": {"cell": {"a": 9.912, "b": 5.691, "c": 4.882, "beta": 102.67}, "sites": [["Mg", "4i", 0.2874, 0, 0.8953], ["Ge", "2a", 0, 0, 0], ["Ge", "4h", 0, 0.2603, 0.5], ["O", "4i", 0.0999, 0, 0.3728], ["O", "4i", 0.3946, 0, 0.5992], ["O", "8j", 0.1135, 0.2262, 0.8697]], "relaxed_in": "r²SCAN", "starting_structure": "a calculated one from the Alexandria database"}, "values": {"host_band_gap_eV": 5.32, "stable_charges": null, "transition_levels": [{"charges": "+3/0", "above_valence_band_eV": null, "below_conduction_band_eV": null}, {"charges": "0/-1", "above_valence_band_eV": null, "below_conduction_band_eV": null}, {"charges": "-1/-3", "above_valence_band_eV": null, "below_conduction_band_eV": null}, {"charges": "-3/-4", "above_valence_band_eV": 3.17, "below_conduction_band_eV": 2.14}]}, "ground_state": {"method": "r²SCAN", "program": "our DFT code", "energy_above_hull_meV_per_atom": 37, "magnetic_order": "none"}, "notes_on_the_results": {"notes": ["Charges from +4 to −4 were calculated, in a supercell of 78 atoms whose images lie 9.8 Å apart. There, at one mean-value k-point, away from Γ, VASP relaxed 77 defect structures with PBEsol, and then, with r²SCAN, the best at each charge that the defect held. A relaxation stops, often at its first step in the second functional, once it is predicted to gain under 4 meV more in the first or 8 meV in the second, and that gain is counted. One that runs out of steps may have up to 50 meV left. The size correction (after Kumagai and Oba) uses a static permittivity of 7.5 to 10.8 by axis. Of two sites it is on the one that is lowest at a charge of −4, by 0.81 eV in PBEsol. Its other charges were started only there, and on another site its levels may differ.", "VASP then ran HSE06 on six of the defect's structures and on the perfect cell, with the atoms held. Those are the states that were stable in r²SCAN or might become so. The valence-band top is the perfect cell's highest level, moved by r²SCAN's step from its k-point to the true top, and the gap of 5.3 eV is HSE06's by our DFT code.", "A hybrid can put a charge's structures and spins in another order than r²SCAN does, and tends to favour bonds between anions. So any other one that r²SCAN had relaxed was to be repeated too, if by r²SCAN's differences of energy it would come within 0.2 eV of being stable in HSE06, within 0.5 eV at a charge that HSE06 hadn't yet run, or within 0.8 eV where it has more such bonds than r²SCAN's choice. That added six runs, at a charge of +3, −1, −2 and −3. By those, the charge of −1 comes out stable too. Two further states at a charge of −2 were left out, since r²SCAN holds their carriers only loosely. One of them may be stable all the same.", "The level (+3/0) isn't settled, and came out 0.79 eV above the valence-band top and 4.53 eV below the conduction-band bottom. It takes more than one electron at once, and there the charge +2 lies 1.12 eV higher and +1 lies at most 0.79 eV higher (which is what a free hole adds to the charge of 0), so the size of any negative U isn't known. (−1/−3) isn't settled: at a charge of −2, a further hole may well be held like the one before it, but this method can't show by how much. The charge of −1 may not be stable at all, since the state at a charge of −2 may lie lower. (−3/−4) lies 3.17 eV above the valence-band top and 2.14 eV below the conduction-band bottom.", "Counting from the valence-band top, the study from r²SCAN's energies, in the same gap, has (+3/+2) at 0.60 eV; (+2/0) at 0.72 eV; (0/−3) unsettled at 2.45 eV; (−3/−4) at 3.87 eV. That study's energy at a charge of −3 isn't plain r²SCAN's, whose self-interaction tends to spread a carrier. The trapped hole's energy is taken from its orbital, as calculated in the same structure without that carrier. Not all of that study's levels are settled.", "At a charge of −4, its 6 nearest O (at first 1.87 to 1.91 Å away) move about 0.25 Å outwards. At a charge of −3, with one unpaired electron and 76% of the atoms' spin on one O, its 6 nearest O (at first 1.87 to 1.91 Å away) move about 0.25 Å outwards. At a charge of −1, with one unpaired electron and 90% of the atoms' spin on two O, one O atom nearby moves 1.4 Å, and then has 1 O at 1.33 Å. At a charge of 0, one O atom nearby moves 1.8 Å, into the empty site, and then has 2 O at 1.49 Å. At a charge of +3, with one unpaired electron and 94% of the atoms' spin on two O, one O atom nearby moves 1.6 Å, into the empty site, and then has 2 O at 1.45 to 1.49 Å, and 5 atoms have between them formed 3 O–O bonds of 1.35 to 1.49 Å.", "At a charge of 0, HSE06 leaves a force of 1.5 eV/Å, net of any in the perfect cell, on an atom, so that state might gain up to some tenths of an eV by relaxing. With self-interaction taken out, the study in r²SCAN traps a hole 3.87 eV from the valence-band top, at a charge of −3. Methods can differ by half an eV or more on such a carrier, even on one structure.", "The study in r²SCAN has these doubts, which the hybrid hasn't tested. With the Fermi level at the conduction-band bottom, Mg on Ge's site and a distant vacancy of Mg together may cost less, so there this vacancy may turn into such a pair.", "HSE06 often makes so wide a gap too narrow, by a few tenths of an eV or, in the widest, by over 2 eV, so levels may lie further from one edge or both than is given, and one just inside the true gap may be missed.", "Separate calculations, on this crystal or similar ones, suggest that, at a charge of −2 or −4, the vacancy may have a lower structure than this search found, in which an atom of another element has left its own site for the empty one. So the values that this is estimated to change most aren't given, and others may be off by some tenths of an eV. The other values and notes are for the structures that were found, which may persist behind a barrier that wasn't calculated."]}, "run_times": {"this_property": ["Our DFT code, r²SCAN single point (13 atoms, 64 k-points): 5 s on 4 vCPUs (AMD EPYC 9R45).", "Our DFT code, HSE06 single point with band energies (13 atoms, 48 k-points, bands at 1 k-point): 29 s on 16 vCPUs (AMD EPYC).", "Our DFT code, r²SCAN single point with band energies (13 atoms, 150 k-points, bands at 4 k-points): 8 s on 4 vCPUs (Intel Xeon Platinum 8488C).", "Our DFT code, r²SCAN DFPT Γ-point phonons, permittivity and Born charges with their ground state (13 atoms, 64 k-points, further k-points of its own for the field's response): 82 s on 4 vCPUs (Intel Xeon Platinum 8259CL).", "pydefect, finite-size charge corrections, 95 runs: 2 to 5 s each on 4 vCPUs, summing to 3.9 min.", "Its runs, timed or not, include those on the perfect crystal, and the semilocal search for the defect's structures."]}}